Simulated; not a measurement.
{"material": "Pd(111) on Zr-ended SrZrO₃(010) (orthorhombic perovskite structure)", "family": "metal films on oxides and halides", "design": {"metal": "Pd(111)", "substrate": "SrZrO3(010):Zr"}, "interface": "Pd(111) on Zr-ended SrZrO₃(010) (orthorhombic perovskite structure)", "metal_structure": "fcc", "model": "A clean film on a clean face, at 0 K. It is strained to a common cell with at least six of its atoms to a layer, and never to a smaller one or a multiple of that, even where the two lattices match, so it usually meets the face at many different sites. The work of adhesion is the work to part them, or twice the metal's surface energy if that is less. The contact angle follows from it by the Young–Dupré equation.", "method": "r²SCAN+rVV10 with PAW at 450 eV, in the DFT code. The learned potential PET-MAD searched for the face's reconstruction and the film's placing, and DFT relaxed the lowest that it found, with the ceramic's lower half held and the film's outer layers rigid. There is no dipole correction. Each material's crystal and surface energy, and an insulator's band edges, were calculated once beforehand, and aren't among this design's timed runs.", "check_against_measurements": {"summary": "The work of adhesion was compared with published wetting, mostly read at second hand (Harding 1970, Ogino 1973, Li 1992, Gladkikh 2015, and others). Nearly all is of liquid drops, whose works were divided by 0.78, the median ratio of the liquids' measured tensions to the calculated surface energies. On 46 pairs, changes were 0.73 J/m² off, against 0.84 for predicting none, but changes of substrate alone were no better than predicting none, and Fe, Co and Ni on silica came out about 1 J/m² too low. So the least change is supported only for a change of metal. A single contact angle, fitted to all pairs, does better, at 0.60. Pairs that reacted in the laboratory were left out, though some are allowed here, such as Ti on MgO. The angle was not scored, and the height and the barrier are unchecked. Three pairs that were found later, on Y₂O₃ and BaTiO₃, were missed by 0.4 to 0.6 J/m², and leave those figures nearly as they are. Only 16 of the listed crystals were compared, so the rest are unchecked, as are films of Sb, Bi and compounds.", "properties": {"work of adhesion": {"bar": "missed, with an error in a change of 0.73 J/m² where at most 0.45 was allowed, and 73% of signs right where 80% were needed", "least_change_taken_as_resolved": "0.8 J/m²"}}, "failed": {"a work of adhesion's change between two substrates": "an error in a change of 0.68 J/m², against a bar of 0.45 and 0.60 for predicting no change"}}, "warnings": ["This face's ending names its highest atoms, or an ionic crystal's highest cation, which needn't make up its whole outer plane."], "work_of_adhesion_J_per_m2": 1.46, "work_to_part_J_per_m2": 1.46, "work_to_part_before_sides_relax_J_per_m2": 1.78, "work_to_part_by_PET_MAD_J_per_m2": 1.02, "given_back_as_sides_relax_J_per_m2": {"film": 0.08, "ceramic": 0.23}, "contact_angle_degrees": 103, "metal_surface_energy_J_per_m2": 1.89, "ceramic_surface_energy_mean_of_both_faces_J_per_m2": 1.45, "first_layer_above_highest_ceramic_atom_angstrom": 2.12, "first_layer_to_nearest_ceramic_atom": {"Pd–Sr": {"least_angstrom": 4.31, "mean_angstrom": 4.71, "film_atoms": 15, "film_atoms_near_the_least": 7, "near_means_within_angstrom": 0.35}, "Pd–O": {"least_angstrom": 2.17, "mean_angstrom": 2.68, "film_atoms": 15, "film_atoms_near_the_least": 6, "near_means_within_angstrom": 0.35}, "Pd–Zr": {"least_angstrom": 2.68, "mean_angstrom": 2.97, "film_atoms": 15, "film_atoms_near_the_least": 9, "near_means_within_angstrom": 0.35}}, "in_the_top_angstrom_of_a_cell_of_the_bare_face": "4 O and 2 Zr", "area_angstrom2": 100.9, "film_principal_strains": [0.033, -0.0068], "angle_as_laid_between_film_shortest_in_plane_bond_and_face_shortest_repeat_degrees": 15.8, "k_mesh": [3, 2, 1], "electron_barrier_with_HSE06_edges_eV": 2.57, "ceramic_HSE06_gap_on_its_mesh_eV": 5.34, "barrier_range_over_the_middle_atoms_eV": 0.47, "barrier_definition": "The bulk's HSE06 conduction edge, lined up on the electrostatic potential at the slab's middle atoms, less the slab's r²SCAN+rVV10 Fermi level. The range is the span of those atoms' line-ups. That span is between single sites of a thin, relaxed slab, and isn't the mean's error. In 173 test designs the innermost atoms alone moved the mean by at most about 0.25 eV.", "bulk_HSE06_and_r2SCAN_edges_seconds_on_16_CPUs": 61, "crystals": ["SrZrO₃ is indexed in Pnma, with a = 5.824 Å, b = 8.187 Å, c = 5.776 Å, as DFT relaxed it. It started from the Crystallography Open Database's entry 1528398, which PET-MAD relaxed first."], "structure_relaxed_by_PET_MAD": {"cell_angstrom": [[5.776, 5.824, 0.0], [-11.552, 5.824, 0.0], [0.0, 0.0, 26.271]], "elements": ["Sr", "Sr", "Sr", "Sr", "Sr", "Sr", "O", "O", "O", "O", "O", "O", "O", "O", "O", "O", "O", "O", "Zr", "Zr", "Zr", "Zr", "Zr", "Zr", "O", "O", "O", "O", "O", "O", "Sr", "Sr", "Sr", "Sr", "Sr", "Sr", "O", "O", "O", "O", "O", "O", "O", "O", "O", "O", "O", "O", "Zr", "Zr", "Zr", "Zr", "Zr", "Zr", "O", "O", "O", "O", "O", "O", "Pd", "Pd", "Pd", "Pd", "Pd", "Pd", "Pd", "Pd", "Pd", "Pd", "Pd", "Pd", "Pd", "Pd", "Pd", "Pd", "Pd", "Pd", "Pd", "Pd", "Pd", "Pd", "Pd", "Pd", "Pd", "Pd", "Pd", "Pd", "Pd", "Pd", "Pd", "Pd", "Pd", "Pd", "Pd", "Pd", "Pd", "Pd", "Pd", "Pd", "Pd", "Pd", "Pd", "Pd", "Pd", "Pd", "Pd", "Pd", "Pd", "Pd", "Pd", "Pd", "Pd", "Pd", "Pd", "Pd", "Pd", "Pd", "Pd", "Pd"], "positions_angstrom": [[-2.788, 6.077, 5.641], [-8.565, 6.077, 5.641], [2.988, 6.077, 5.641], [-5.876, 8.989, 5.641], [-0.1, 3.165, 5.641], [-5.876, 3.165, 5.641], [-2.477, 8.567, 5.5], [-8.253, 8.567, 5.5], [-2.477, 2.742, 5.5], [-6.187, 5.655, 5.5], [5.365, 5.655, 5.5], [-0.411, 5.655, 5.5], [-4.083, 10.456, 7.201], [1.693, 4.632, 7.201], [-4.083, 4.632, 7.201], [-4.581, 7.544, 7.201], [1.195, 1.72, 7.201], [1.195, 7.544, 7.201], [-2.894, 8.767, 7.485], [2.882, 2.943, 7.485], [-2.894, 2.943, 7.485], [-5.77, 5.855, 7.485], [0.006, 0.031, 7.485], [0.006, 5.855, 7.485], [-1.654, 7.069, 7.846], [-7.43, 7.069, 7.846], [-1.654, 1.245, 7.846], [-7.01, 4.157, 7.846], [-7.01, 9.982, 7.846], [-1.234, 4.157, 7.846], [-8.606, 5.702, 9.692], [2.927, 5.675, 9.618], [-2.88, 5.641, 9.63], [-0.028, 8.575, 9.626], [-5.838, 8.56, 9.644], [-0.016, 2.767, 9.647], [-3.379, 8.879, 9.594], [2.51, 2.995, 9.611], [-3.323, 2.96, 9.584], [-5.383, 5.935, 9.604], [-11.083, 5.947, 9.596], [0.44, 5.906, 9.575], [-7.085, 4.25, 11.167], [-7.064, 10.111, 11.184], [-1.352, 4.245, 11.17], [-1.599, 7.181, 11.083], [-7.313, 7.201, 11.433], [-1.56, 1.323, 11.167], [-5.76, 5.759, 11.622], [-11.546, 5.817, 11.59], [-0.084, 5.823, 11.557], [-2.857, 8.717, 11.568], [2.899, 2.972, 11.632], [-2.871, 2.838, 11.586], [-4.455, 7.404, 11.873], [1.239, 1.746, 11.843], [1.124, 7.549, 11.861], [-4.032, 10.493, 11.907], [1.605, 4.643, 11.856], [-4.11, 4.515, 11.846], [0.299, 7.747, 13.899], [2.021, 9.883, 13.968], [-0.655, 10.439, 14.102], [-3.394, 11.088, 13.931], [-6.109, 11.936, 14.237], [2.877, 6.916, 14.093], [4.083, 11.665, 14.078], [1.324, 12.552, 13.986], [-1.484, 13.096, 13.907], [-4.228, 13.775, 13.965], [4.714, 8.914, 14.054], [-2.463, 8.494, 14.221], [-5.339, 9.26, 14.135], [-2.181, 15.795, 14.128], [6.793, 10.723, 13.975], [1.259, 6.552, 16.271], [3.142, 8.564, 16.259], [0.5, 9.299, 16.279], [-2.209, 10.11, 16.337], [-4.907, 10.817, 16.349], [-7.654, 11.602, 16.375], [5.133, 10.457, 16.277], [2.413, 11.277, 16.282], [-0.27, 12.033, 16.257], [-2.998, 12.745, 16.203], [-5.716, 13.571, 16.335], [-1.353, 7.341, 16.321], [1.657, 13.953, 16.351], [-1.08, 14.673, 16.313], [-3.768, 15.429, 16.295], [2.372, 5.425, 18.524], [4.297, 7.367, 18.524], [1.602, 8.143, 18.524], [-1.094, 8.92, 18.524], [-3.789, 9.696, 18.524], [-6.485, 10.473, 18.524], [6.223, 9.308, 18.524], [3.527, 10.085, 18.524], [0.832, 10.861, 18.524], [-1.864, 11.638, 18.524], [-4.559, 12.415, 18.524], [5.452, 12.026, 18.524], [2.757, 12.803, 18.524], [0.062, 13.579, 18.524], [-2.634, 14.356, 18.524], [0.062, 7.755, 20.771], [1.987, 9.696, 20.771], [-0.709, 10.473, 20.771], [-3.404, 11.25, 20.771], [-6.1, 12.026, 20.771], [2.757, 6.978, 20.771], [3.912, 11.638, 20.771], [1.217, 12.414, 20.771], [-1.479, 13.191, 20.771], [-4.174, 13.968, 20.771], [4.682, 8.92, 20.771], [-2.634, 8.532, 20.771], [-5.33, 9.308, 20.771], [-2.249, 15.909, 20.771], [6.608, 10.861, 20.771]]}, "structure_relaxed_by_DFT": {"cell_angstrom": [[5.776, 5.824, 0.0], [-11.552, 5.824, 0.0], [0.0, 0.0, 26.271]], "elements": ["Sr", "Sr", "Sr", "Sr", "Sr", "Sr", "O", "O", "O", "O", "O", "O", "O", "O", "O", "O", "O", "O", "Zr", "Zr", "Zr", "Zr", "Zr", "Zr", "O", "O", "O", "O", "O", "O", "Sr", "Sr", "Sr", "Sr", "Sr", "Sr", "O", "O", "O", "O", "O", "O", "O", "O", "O", "O", "O", "O", "Zr", "Zr", "Zr", "Zr", "Zr", "Zr", "O", "O", "O", "O", "O", "O", "Pd", "Pd", "Pd", "Pd", "Pd", "Pd", "Pd", "Pd", "Pd", "Pd", "Pd", "Pd", "Pd", "Pd", "Pd", "Pd", "Pd", "Pd", "Pd", "Pd", "Pd", "Pd", "Pd", "Pd", "Pd", "Pd", "Pd", "Pd", "Pd", "Pd", "Pd", "Pd", "Pd", "Pd", "Pd", "Pd", "Pd", "Pd", "Pd", "Pd", "Pd", "Pd", "Pd", "Pd", "Pd", "Pd", "Pd", "Pd", "Pd", "Pd", "Pd", "Pd", "Pd", "Pd", "Pd", "Pd", "Pd", "Pd", "Pd", "Pd"], "positions_angstrom": [[-2.788, 6.077, 5.641], [-8.565, 6.077, 5.641], [2.988, 6.077, 5.641], [-5.876, 8.989, 5.641], [-0.1, 3.165, 5.641], [-5.876, 3.165, 5.641], [-2.477, 8.567, 5.5], [-8.253, 8.567, 5.5], [-2.477, 2.742, 5.5], [-6.187, 5.655, 5.5], [5.365, 5.655, 5.5], [-0.411, 5.655, 5.5], [-4.083, 10.456, 7.201], [1.693, 4.632, 7.201], [-4.083, 4.632, 7.201], [-4.581, 7.544, 7.201], [1.195, 1.72, 7.201], [1.195, 7.544, 7.201], [-2.894, 8.767, 7.485], [2.882, 2.943, 7.485], [-2.894, 2.943, 7.485], [-5.77, 5.855, 7.485], [0.006, 0.031, 7.485], [0.006, 5.855, 7.485], [-1.654, 7.069, 7.846], [-7.43, 7.069, 7.846], [-1.654, 1.245, 7.846], [-7.01, 4.157, 7.846], [-7.01, 9.982, 7.846], [-1.234, 4.157, 7.846], [-8.6, 5.684, 9.651], [2.932, 5.663, 9.595], [-2.875, 5.639, 9.614], [-0.034, 8.568, 9.6], [-5.84, 8.548, 9.62], [-0.02, 2.758, 9.625], [-3.389, 8.864, 9.592], [2.485, 2.996, 9.599], [-3.34, 2.96, 9.583], [-5.362, 5.918, 9.598], [-11.068, 5.942, 9.594], [0.458, 5.904, 9.576], [-7.084, 4.239, 11.148], [-7.066, 10.101, 11.161], [-1.346, 4.237, 11.164], [-1.59, 7.171, 11.082], [-7.319, 7.187, 11.356], [-1.563, 1.318, 11.152], [-5.77, 5.753, 11.591], [-11.542, 5.809, 11.566], [-0.071, 5.812, 11.534], [-2.86, 8.707, 11.549], [2.906, 2.953, 11.591], [-2.873, 2.831, 11.555], [-4.464, 7.41, 11.871], [1.243, 1.732, 11.847], [1.14, 7.537, 11.878], [-4.043, 10.474, 11.9], [1.613, 4.627, 11.858], [-4.113, 4.519, 11.856], [0.278, 7.74, 13.9], [2.032, 9.854, 13.95], [-0.637, 10.449, 14.089], [-3.365, 11.108, 13.906], [-6.098, 11.944, 14.205], [2.875, 6.901, 14.045], [4.075, 11.647, 14.042], [1.344, 12.535, 13.963], [-1.452, 13.115, 13.91], [-4.201, 13.791, 13.951], [4.723, 8.888, 14.01], [-2.452, 8.506, 14.2], [-5.299, 9.265, 14.059], [-2.161, 15.802, 14.088], [6.781, 10.722, 13.963], [1.254, 6.546, 16.236], [3.144, 8.555, 16.21], [0.501, 9.286, 16.247], [-2.213, 10.124, 16.3], [-4.898, 10.817, 16.296], [-7.653, 11.606, 16.327], [5.126, 10.455, 16.232], [2.406, 11.278, 16.243], [-0.268, 12.038, 16.233], [-2.996, 12.759, 16.179], [-5.711, 13.576, 16.297], [-1.36, 7.334, 16.28], [1.653, 13.962, 16.3], [-1.056, 14.687, 16.264], [-3.768, 15.438, 16.255], [2.368, 5.434, 18.465], [4.294, 7.375, 18.465], [1.598, 8.152, 18.465], [-1.097, 8.928, 18.465], [-3.793, 9.705, 18.465], [-6.488, 10.482, 18.465], [6.219, 9.317, 18.465], [3.524, 10.093, 18.465], [0.828, 10.87, 18.465], [-1.868, 11.646, 18.465], [-4.563, 12.423, 18.465], [5.449, 12.035, 18.465], [2.753, 12.811, 18.465], [0.058, 13.588, 18.465], [-2.638, 14.364, 18.465], [0.058, 7.764, 20.712], [1.983, 9.705, 20.712], [-0.712, 10.482, 20.712], [-3.408, 11.258, 20.712], [-6.103, 12.035, 20.712], [2.753, 6.987, 20.712], [3.908, 11.646, 20.712], [1.213, 12.423, 20.712], [-1.482, 13.2, 20.712], [-4.178, 13.976, 20.712], [4.679, 8.928, 20.712], [-2.638, 8.54, 20.712], [-5.333, 9.317, 20.712], [-2.253, 15.918, 20.712], [6.604, 10.87, 20.712]]}, "run_times": ["search of a film's placings with PET-MAD (120 atoms): 77 s on 16 vCPUs (Intel Xeon).", "r²SCAN+rVV10 relaxation of a slab, 5 runs (60 to 120 atoms): 28 to 223 s each on 16 vCPUs (AMD EPYC).", "r²SCAN+rVV10 levels of a slab (120 atoms): 90 s on 16 vCPUs (AMD EPYC)."]}